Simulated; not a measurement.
{"material": "amorphous SiO₂/largely crystalline HfO₂ with an oxide layer of 50% B and 50% Dy", "family": "dipole layers between amorphous silica and largely crystalline hafnia", "design": {"dopant": "B", "codopant": "Dy", "share": 50}, "added_cations_1e14_per_cm2": {"B": 3.63, "Dy": 3.63}, "method": "Learned potentials made this structure. NEP89 quenched the two films, and PET-MAD relaxed them, and then, with every mass set to 25 u, melted the middle of the stack at 5000 K, held it at 3200 K for 4.5 ps, cooled it to 1400 K in 9 ps and then to 100 K, and relaxed it. r²SCAN in our DFT code at 500 eV (PAW, Γ point, dipole correction) then relaxed it for up to 12 steps, towards 0.12 eV/Å. Atoms tagged 0 stayed where the potentials put them, and those tagged 2 moved as one body. The undoped stacks' and crystalline oxides' values were calculated beforehand in our DFT code, with the same PAW files. A threshold shift is the vacuum step of a blank, which is the same stack with a layer of HfO₂, less this stack's. The learned potential is poor for open 4f shells, so it melted Y in place of Dy, and only the DFT relaxation tells the two apart. There Dy is trivalent, with its 4f electrons held in the core, so their levels are left out of the gap.", "check_against_measurements": "This method missed its check: for six elements, differences between mean shifts were 0.32 V off, where 0.25 was allowed and predicting no change gives 0.44. That supports a large change's direction, and not its size. The other quantities are unchecked. No measured shift was compared for B. Measured with Dy alone, in other stacks: about −0.25 V from a 1 nm cap, of which an unknown share reached the interface (Van Elshocht et al., Journal of Vacuum Science and Technology B 27, 209, 2009).", "limits": "There is no silicon channel, gate metal or fixed charge, and the layer was put at the interface by hand. The potentials have no explicit long-range electrostatics. PET-MAD's energies favour large dipoles more than r²SCAN's do, so it probably exaggerates differences between layers. The slab's free faces can set its gap. The melt's height is fixed by an assumed volume for each oxide, which the added thickness mostly repeats.", "note": "This is one small glass. Its step scatters from glass to glass by 0.6 to 1.2 V, depending on the layer, so only the mean of many is a prediction. A state's shares are as our DFT code divides it among the atoms, and another division would give other shares.", "caution": "Some of these results are doubtful; see the notes after them.", "zero_of_the_shifts": "The blank only adds HfO₂ to HfO₂, which should shift nothing, yet its vacuum step lies 0.26 ± 0.05 V from that of the stack with no layer, for an unknown cause. So the zero of these shifts is unsure by about that much, and those from the blank were mostly more negative than the measured ones.", "threshold_shift_of_all_cells_V": {"mean": -0.361, "standard_error": 0.077, "cells": 128, "mean_from_the_stack_with_no_layer": -0.097}, "r2SCAN": {"vacuum_step_hafnia_less_silica_eV": -1.722, "slab_gap_eV": 4.001, "highest_filled_state_shares": {"Si": 0.0, "O": 0.96, "Hf": 0.04, "B": 0.0, "Dy": 0.0}, "lowest_empty_state_shares": {"Si": 0.0, "O": 0.4, "Hf": 0.6, "B": 0.0, "Dy": 0.0}, "threshold_shift_V": -0.11, "largest_force_left_eV_per_angstrom": 0.1, "dopants": {"B": {"effective_coordination_number": 3.19, "oxygen_bond_angstrom": 1.4, "share_of_its_oxygens_on_Si": 0.18, "share_of_its_oxygens_on_Hf": 0.73}, "Dy": {"effective_coordination_number": 4.72, "oxygen_bond_angstrom": 2.246, "share_of_its_oxygens_on_Si": 0.35, "share_of_its_oxygens_on_Hf": 0.76}}, "Si_O_Si_bridges": 42, "oxygens_on_one_Si": 12, "O_O_bonds": 0}, "structure_from_the_learned_potentials": {"cell_angstrom": [10.5, 10.5, 29.0], "elements": "Si O O O O Si O Si O O O O O O O O Si O O O O Si Si O Si Si Si Si O O O O O O O O O Si O O O Si Si O O O Si O Si Si Si Si O O Si O O O O O O O Si Si O O Si Si O Si O O Hf O O O Hf O O Hf O Hf Hf Hf O O O Hf Hf Hf O O O O O O O O O O O Hf O Hf Hf O O O Hf Hf O Hf O Hf O O O O O Hf Hf O O O O O Hf O O O O Hf Hf O Hf O O O O O O O Hf Hf O O B O O O O O O B B O O O Dy Dy O Dy B Dy", "tags": "11111001100110100000000001110111011111111100100110011011011010110000000121211111112121121212121212212222112111111121222221222111221221112222122211111111111111111111", "positions_angstrom": [[2.647, 9.595, 10.824], [5.636, 3.788, 10.991], [3.635, 3.083, 12.483], [2.694, 8.022, 10.456], [3.981, 10.441, 10.371], [8.188, 0.898, 6.817], [1.486, 5.811, 5.168], [4.476, 4.35, 12.015], [1.734, 6.807, 12.457], [5.612, 6.841, 7.164], [10.018, 4.666, 8.427], [7.95, 3.315, 9.647], [7.58, 5.907, 14.211], [2.063, 1.444, 7.788], [8.798, 8.977, 10.44], [3.98, 1.221, 5.839], [5.26, 0.381, 6.41], [0.76, 6.857, 7.483], [5.217, 0.581, 8.01], [10.128, 4.132, 5.921], [8.543, 2.496, 7.143], [6.962, 6.324, 7.963], [1.515, 7.2, 6.077], [6.756, 0.891, 6.005], [4.861, 9.972, 9.119], [2.378, 6.5, 10.989], [9.065, 2.228, 10.205], [7.593, 0.928, 12.514], [9.312, 0.175, 5.842], [3.651, 5.528, 11.227], [7.73, 5.188, 11.547], [5.389, 7.001, 15.159], [3.102, 7.544, 6.291], [8.915, 7.282, 12.514], [1.982, 0.886, 14.615], [2.692, 9.783, 12.43], [6.272, 9.434, 9.74], [9.742, 3.061, 12.894], [1.484, 10.407, 10.04], [10.185, 1.59, 9.191], [6.5, 5.52, 9.273], [2.054, 4.377, 16.264], [1.259, 4.335, 5.881], [4.125, 8.691, 8.426], [1.481, 5.793, 9.809], [7.865, 5.227, 7.097], [2.407, 1.551, 6.158], [0.041, 9.232, 12.586], [8.465, 5.769, 12.836], [0.943, 5.465, 8.304], [9.067, 4.085, 7.176], [7.769, 9.154, 9.176], [8.493, 9.582, 20.101], [0.387, 9.993, 7.707], [9.062, 8.853, 12.056], [6.046, 1.02, 12.891], [1.448, 0.438, 5.462], [8.117, 1.133, 10.956], [0.571, 4.275, 15.632], [7.754, 7.709, 8.396], [9.94, 3.034, 11.295], [8.077, 10.421, 8.162], [6.966, 4.417, 10.349], [5.978, 5.653, 14.574], [0.643, 8.482, 5.524], [5.111, 9.277, 6.085], [0.287, 9.986, 6.084], [4.492, 8.036, 6.969], [2.027, 2.975, 5.424], [0.948, 0.635, 8.708], [1.867, 4.512, 7.384], [2.124, 0.003, 17.031], [8.403, 9.717, 22.294], [0.608, 10.057, 19.66], [4.523, 9.71, 23.78], [5.899, 2.538, 20.06], [9.488, 0.815, 19.673], [0.337, 1.839, 18.582], [4.052, 0.894, 15.634], [2.113, 0.86, 18.919], [8.444, 2.135, 13.297], [4.147, 7.935, 19.613], [0.569, 0.956, 23.391], [0.283, 7.747, 19.768], [7.288, 0.968, 22.01], [8.673, 6.556, 20.168], [5.823, 9.23, 19.798], [5.82, 0.963, 23.404], [5.626, 4.511, 19.757], [3.16, 6.201, 22.3], [6.516, 2.452, 16.781], [1.714, 9.703, 23.818], [3.446, 5.946, 20.157], [4.523, 6.205, 23.781], [2.108, 3.141, 17.397], [1.715, 6.201, 23.818], [4.356, 4.173, 18.273], [6.968, 6.217, 23.832], [1.718, 2.702, 23.817], [2.126, 7.938, 19.159], [4.573, 4.461, 21.816], [0.571, 7.954, 23.395], [4.569, 0.958, 21.819], [0.57, 4.454, 23.394], [1.494, 8.392, 13.605], [3.401, 10.033, 20.096], [4.526, 2.713, 23.773], [4.203, 8.2, 17.639], [10.072, 2.755, 16.91], [7.33, 7.959, 19.31], [0.593, 2.379, 13.474], [5.242, 0.713, 19.723], [6.442, 0.396, 17.944], [9.211, 4.614, 19.689], [9.816, 0.968, 21.807], [3.36, 3.95, 15.434], [9.82, 7.962, 21.811], [4.573, 7.953, 21.822], [9.773, 9.717, 23.765], [5.82, 4.463, 23.406], [8.406, 6.217, 22.299], [2.13, 5.699, 17.223], [7.291, 7.965, 22.014], [6.969, 2.714, 23.826], [6.966, 9.715, 23.823], [4.015, 1.392, 18.3], [2.281, 4.602, 19.192], [7.329, 7.993, 17.379], [2.042, 0.953, 22.003], [9.774, 6.212, 23.773], [0.709, 5.719, 19.921], [8.404, 2.718, 22.295], [3.159, 9.704, 22.301], [10.373, 1.419, 15.518], [4.288, 2.73, 16.771], [8.518, 1.516, 17.764], [9.818, 4.465, 21.81], [2.046, 7.952, 22.01], [7.29, 4.47, 22.015], [2.042, 4.453, 22.004], [2.535, 2.768, 20.092], [9.776, 2.713, 23.767], [5.822, 7.961, 23.408], [3.158, 2.705, 22.296], [7.392, 4.602, 18.906], [5.24, 5.08, 13.271], [7.096, 3.627, 16.189], [2.839, 9.226, 15.142], [6.062, 4.385, 15.696], [8.405, 3.835, 16.131], [9.583, 4.656, 13.283], [0.658, 7.442, 15.188], [8.816, 2.678, 20.252], [7.183, 1.421, 17.527], [0.793, 1.549, 14.541], [10.272, 7.56, 17.883], [10.109, 4.524, 17.966], [5.835, 6.649, 19.665], [9.784, 6.068, 16.281], [2.006, 8.072, 16.959], [8.054, 9.873, 12.848], [3.921, 1.144, 13.198], [2.734, 0.119, 15.692], [5.667, 8.777, 16.296]]}, "structure_after_r2SCAN": {"cell_angstrom": [10.5, 10.5, 29.0], "elements": "Si O O O O Si O Si O O O O O O O O Si O O O O Si Si O Si Si Si Si O O O O O O O O O Si O O O Si Si O O O Si O Si Si Si Si O O Si O O O O O O O Si Si O O Si Si O Si O O Hf O O O Hf O O Hf O Hf Hf Hf O O O Hf Hf Hf O O O O O O O O O O O Hf O Hf Hf O O O Hf Hf O Hf O Hf O O O O O Hf Hf O O O O O Hf O O O O Hf Hf O Hf O O O O O O O Hf Hf O O B O O O O O O B B O O O Dy Dy O Dy B Dy", "tags": "11111001100110100000000001110111011111111100100110011011011010110000000121211111112121121212121212212222112111111121222221222111221221112222122211111111111111111111", "positions_angstrom": [[2.638, 9.546, 10.784], [5.592, 3.708, 10.893], [3.589, 3.008, 12.385], [2.695, 7.977, 10.417], [3.966, 10.427, 10.368], [8.188, 0.898, 6.817], [1.486, 5.811, 5.168], [4.443, 4.27, 11.924], [1.752, 6.737, 12.425], [5.612, 6.841, 7.164], [10.018, 4.666, 8.427], [7.932, 3.314, 9.582], [7.496, 5.908, 14.167], [2.063, 1.444, 7.788], [8.799, 8.993, 10.401], [3.98, 1.221, 5.839], [5.26, 0.381, 6.41], [0.76, 6.857, 7.483], [5.217, 0.581, 8.01], [10.128, 4.132, 5.921], [8.543, 2.496, 7.143], [6.962, 6.324, 7.963], [1.515, 7.2, 6.077], [6.756, 0.891, 6.005], [4.861, 9.972, 9.119], [2.386, 6.456, 10.956], [9.04, 2.234, 10.163], [7.558, 0.94, 12.468], [9.312, 0.175, 5.842], [3.651, 5.472, 11.146], [7.645, 5.134, 11.52], [5.218, 7.046, 14.907], [3.102, 7.544, 6.291], [8.797, 7.282, 12.443], [1.837, 0.728, 14.468], [2.682, 9.701, 12.388], [6.267, 9.433, 9.743], [9.691, 3.085, 12.845], [1.478, 10.38, 10.025], [10.182, 1.586, 9.181], [6.473, 5.519, 9.257], [1.817, 4.288, 16.1], [1.259, 4.335, 5.881], [4.125, 8.691, 8.426], [1.456, 5.769, 9.807], [7.865, 5.227, 7.097], [2.407, 1.551, 6.158], [0.023, 9.167, 12.499], [8.375, 5.766, 12.778], [0.943, 5.465, 8.304], [9.067, 4.085, 7.176], [7.758, 9.156, 9.159], [8.157, 9.526, 19.924], [0.387, 9.993, 7.707], [9.022, 8.848, 12.01], [6.006, 0.997, 12.855], [1.448, 0.438, 5.462], [8.076, 1.15, 10.91], [0.336, 4.198, 15.474], [7.754, 7.709, 8.396], [9.892, 3.063, 11.25], [8.077, 10.421, 8.162], [6.919, 4.377, 10.294], [5.868, 5.67, 14.469], [0.643, 8.482, 5.524], [5.111, 9.277, 6.085], [0.287, 9.986, 6.084], [4.492, 8.036, 6.969], [2.027, 2.975, 5.424], [0.948, 0.635, 8.708], [1.867, 4.512, 7.384], [1.903, -0.085, 16.885], [8.047, 9.659, 22.112], [0.265, 9.975, 19.488], [4.167, 9.652, 23.599], [5.595, 2.485, 19.916], [9.16, 0.754, 19.487], [0.039, 1.756, 18.429], [3.895, 0.776, 15.537], [1.803, 0.786, 18.765], [8.382, 2.167, 13.239], [3.818, 7.858, 19.454], [0.213, 0.898, 23.209], [-0.059, 7.701, 19.595], [6.932, 0.91, 21.829], [8.333, 6.495, 19.98], [5.486, 9.176, 19.638], [5.464, 0.905, 23.223], [5.333, 4.458, 19.603], [2.805, 6.144, 22.118], [6.253, 2.441, 16.604], [1.358, 9.646, 23.637], [3.105, 5.882, 19.983], [4.167, 6.147, 23.6], [1.83, 3.062, 17.238], [1.359, 6.143, 23.637], [4.066, 4.111, 18.13], [6.612, 6.159, 23.651], [1.362, 2.644, 23.636], [1.798, 7.875, 19.026], [4.217, 4.403, 21.635], [0.215, 7.896, 23.214], [4.213, 0.9, 21.637], [0.214, 4.396, 23.213], [1.452, 8.326, 13.532], [3.071, 9.973, 19.928], [4.17, 2.655, 23.592], [3.885, 8.055, 17.489], [9.82, 2.672, 16.749], [6.985, 7.917, 19.133], [0.528, 2.354, 13.404], [4.928, 0.658, 19.577], [6.129, 0.404, 17.802], [8.901, 4.558, 19.502], [9.46, 0.91, 21.626], [3.144, 3.848, 15.304], [9.464, 7.904, 21.63], [4.217, 7.895, 21.64], [9.417, 9.659, 23.584], [5.464, 4.406, 23.225], [8.05, 6.159, 22.118], [1.862, 5.618, 17.059], [6.935, 7.907, 21.832], [6.613, 2.657, 23.645], [6.61, 9.657, 23.642], [3.695, 1.348, 18.18], [1.936, 4.558, 19.018], [6.933, 8.025, 17.227], [1.686, 0.896, 21.821], [9.418, 6.154, 23.591], [0.378, 5.675, 19.776], [8.048, 2.66, 22.114], [2.803, 9.646, 22.12], [10.253, 1.337, 15.398], [4.043, 2.663, 16.675], [8.238, 1.44, 17.555], [9.462, 4.407, 21.629], [1.69, 7.894, 21.828], [6.935, 4.412, 21.834], [1.686, 4.395, 21.823], [2.194, 2.712, 19.923], [9.42, 2.655, 23.586], [5.466, 7.903, 23.227], [2.803, 2.647, 22.115], [7.085, 4.527, 18.704], [5.217, 4.985, 13.176], [6.87, 3.634, 16.083], [2.761, 9.11, 15.079], [5.89, 4.491, 15.66], [8.186, 3.77, 15.981], [9.518, 4.683, 13.233], [0.492, 7.373, 15.036], [8.498, 2.622, 20.067], [6.896, 1.392, 17.347], [0.68, 1.457, 14.428], [9.976, 7.466, 17.7], [9.881, 4.436, 17.82], [5.516, 6.583, 19.515], [9.569, 5.98, 16.063], [1.709, 8.009, 16.849], [8.058, 9.9, 12.803], [3.866, 1.072, 13.111], [2.576, 0.017, 15.577], [5.263, 8.798, 16.118]]}, "notes_on_the_results": {"known_limit": "Where our DFT code holds a lanthanide's 4f shell in the core, it uses pslibrary's PAW files with an added f projector. That projector was set by agreement with VASP, so a repeat in VASP isn't wholly independent. "}, "run_times": ["melt and quench of 2 cells with the learned potential PET-MAD, 64 runs (164 atoms): 2,063 to 5,415 s each on 4 vCPUs (AMD EPYC, Intel Xeon).", "r²SCAN relaxation in our DFT code, 128 runs (164 atoms): 121 to 945 s each on 16 vCPUs (AMD EPYC, Intel Xeon).", "HSE06 single point in our DFT code, 4 runs (164 atoms): 488 to 1,310 s each on 16 vCPUs (AMD EPYC, Intel Xeon)."]}